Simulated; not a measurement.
{"formula": "Cs2WCl6", "space_group": "Fm-3m", "property": "infrared spectrum", "method": {"name": "r²SCAN+U+rVV10 (U = 3 eV on W), from the harmonic vibrations at Γ and the Born charges, with those charges from Berry phases, and with the electronic permittivity in HSE06", "program": "dft", "known_error": "In our tests of r²SCAN on 200 measured infrared and Raman lines of 41 crystals, half of the frequencies were within 1.6% and nine in ten within 7%, soft ones worst, but no intensity was compared with a measurement; none of those tests was on a magnet."}, "notes": ["In our tests HSE06's electronic permittivity was 5% below the measured one in MnO, and 7 to 25% below PBEsol+U's in four oxides.", "By symmetry, the optical modes are A1g + Eg + 2T2g, seen in Raman spectra alone; 3T1u, seen in infrared spectra alone; and T1g + T2u, seen in neither.", "Only a few kinds of bond are examined in naming a mode's motion, so it may also stretch others.", "The magnetic order has less symmetry than the atoms, and the modes are averaged over its domains, so any splitting that it causes is left out.", "The lines are at their harmonic, transverse frequencies. Stability away from Γ wasn't calculated. Intensities are areas, averaged over directions and for a mole of the formula as it's written. A relative one has the largest as 100, and is null where symmetry forbids the line. Only the main shares of the kinetic energy are given.", "The values leave out spin–orbit coupling.", "The remaining notes are on the crystal's structure and ground state.", "The magnetic orders were compared without spin–orbit coupling, which is strong on W, and can change which is lowest.", "r²SCAN+U+rVV10 can choose the wrong magnetic order, or give one to a crystal that really has none."], "caution": "The crystal's structure or ground state is in some doubt; see the notes after the results.", "structure": {"cell": {"a": 10.206}, "sites": [["Cs", "8c", 0.25, 0.25, 0.25], ["W", "4a", 0, 0, 0], ["Cl", "24e", 0.2354, 0, 0]], "relaxed_in": "r²SCAN+U+rVV10 (U = 3 eV on W)", "starting_structure": "a measured one from the Crystallography Open Database"}, "values": {"infrared_active_lines": 3, "strongest_line_cm-1": 297, "its_intensity_km_per_mol": 652, "total_intensity_km_per_mol": 920, "highest_polar_longitudinal_frequency_cm-1": 321, "lines": [{"frequency_cm-1": 56, "symmetry": "T2g", "relative_intensity": null, "raman_active": true, "kinetic_energy": "Cs 98%"}, {"frequency_cm-1": 69, "symmetry": "T1u", "relative_intensity": 13, "raman_active": false, "kinetic_energy": "Cs 58%, W 27%, Cl 15%"}, {"frequency_cm-1": 73, "symmetry": "T1g", "relative_intensity": null, "raman_active": false, "kinetic_energy": "Cl 100%", "motion": "turns WCl₆ groups"}, {"frequency_cm-1": 129, "symmetry": "T2u", "relative_intensity": null, "raman_active": false, "kinetic_energy": "Cl 100%", "motion": "bends WCl₆ groups"}, {"frequency_cm-1": 162, "symmetry": "T1u", "relative_intensity": 28, "raman_active": false, "kinetic_energy": "Cl 76%, W 22%", "motion": "bends WCl₆ groups"}, {"frequency_cm-1": 168, "symmetry": "T2g", "relative_intensity": null, "raman_active": true, "kinetic_energy": "Cl 98%", "motion": "bends WCl₆ groups"}, {"frequency_cm-1": 239, "symmetry": "Eg", "relative_intensity": null, "raman_active": true, "kinetic_energy": "Cl 100%", "motion": "stretches W–Cl antisymmetrically"}, {"frequency_cm-1": 297, "symmetry": "T1u", "relative_intensity": 100, "raman_active": false, "kinetic_energy": "Cl 76%, W 24%", "motion": "stretches W–Cl antisymmetrically"}, {"frequency_cm-1": 335, "symmetry": "A1g", "relative_intensity": null, "raman_active": true, "kinetic_energy": "Cl 100%", "motion": "stretches W–Cl symmetrically"}]}, "measured": ["The measured highest Raman-active phonon that isn't an LO mode is 345 cm⁻¹, at room temperature, by Raman scattering, on a powder (Morgan et al., Chemistry of Materials, 2023).", "A measured frequency includes anharmonicity, which a harmonic one leaves out, and a mode that the measurement doesn't see can lie higher."], "ground_state": {"method": "r²SCAN+U+rVV10", "program": "dft", "energy_above_hull_meV_per_atom": 0, "magnetic_order": "antiferromagnetic"}, "notes_on_the_results": {"notes": ["The Born charges, as means over directions and each element's atoms, are 1.33 for Cs, 3.49 for W and −1.02 for Cl. A line's dipole needn't follow from the mean Born charges, since their principal values run from −1.75 to −0.66 for Cl. A flat surface's strongest phonon polariton, at which the permittivity is −1, lies at 315 cm⁻¹.", "The remaining notes are on the crystal's structure and ground state.", "The spins lie 7.2 Å or more apart and hardly couple, so they would be paramagnetic at all but the lowest temperatures.", "The gap in r²SCAN+U+rVV10 may be too narrow, but a U on Mo or W can also open a gap in a crystal that is really a metal."]}, "run_times": {"this_property": ["r²SCAN+U+rVV10 finite-difference Γ-point phonons with their ground state (18 atoms, 30 k-points, spin-polarised): 78 min on 16 vCPUs (AMD EPYC).", "r²SCAN+U+rVV10 single point with Berry-phase polarisation, 17 runs (18 atoms, 48 k-points, spin-polarised): 15 to 49 s each on 16 vCPUs (AMD EPYC), summing to 10 min.", "HSE06 single point (18 atoms, 15 k-points, spin-polarised): 13 min on 16 vCPUs (AMD EPYC).", "HSE06 DFPT permittivity and Born charges with their ground state (18 atoms, 15 k-points, spin-polarised): 44 min on 32 vCPUs (AMD EPYC).", "Together these used 50 vCPU-hours."]}}